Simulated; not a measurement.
{"formula": "Ag3InAl2Se6", "space_group": "I-4", "property": "band gap under pressure", "method": {"name": "r²SCAN+rVV10, from cells of slightly less and more volume with the shape and atoms relaxed, at 0 K", "program": "dft", "known_error": "In our tests of r²SCAN on nine mostly stiff crystals without moments, the gap's dE/d ln V was on average 1.0 eV from the measured one and its dE/dP 7 meV per GPa, though a soft crystal's error per GPa can be many times that."}, "notes": ["The remaining notes are on the crystal's structure and ground state.", "r²SCAN+rVV10 puts Cu's and Ag's filled d levels too high, so such a compound's gap is typically 0.6 to 1.1 eV too narrow, and can close."], "structure": {"cell": {"a": 6.024, "c": 33.53}, "sites": [["Ag", "2a", 0, 0, 0], ["Ag", "2c", 0, 0.5, 0.25], ["Ag", "4e", 0, 0, 0.3365], ["Ag", "4f", 0, 0.5, 0.5792], ["In", "4e", 0, 0, 0.166], ["Al", "2b", 0, 0, 0.5], ["Al", "2d", 0, 0.5, 0.75], ["Al", "4f", 0, 0.5, 0.0804], ["Se", "8g", 0.2134, 0.2517, 0.4601], ["Se", "8g", 0.2269, 0.2609, 0.12], ["Se", "8g", 0.2319, 0.2677, 0.7902]], "relaxed_in": "r²SCAN+rVV10", "starting_structure": "a guess, made by putting other elements into another crystal's structure, and relaxing or resizing it with learned potentials"}, "values": {"gap_slope_with_pressure_meV_per_GPa": 43.0, "gap_slope_with_log_volume_eV": -2.53, "least_direct_gap_slope_with_log_volume_eV": -2.53, "hydrostatic_bulk_modulus_GPa": 58.9}, "ground_state": {"method": "r²SCAN+rVV10", "program": "dft", "energy_above_hull_meV_per_atom": 1, "band_gap_eV": 1.24, "magnetic_order": "none"}, "notes_on_the_results": {"notes": ["With 2% less and more volume (steps of 0.02 in ln V), and the shape and atoms relaxed, the pressure changes by +1.23 and −1.12 GPa, which is a bulk modulus of 58.9 GPa. Each 1% of volume changes a by 0.28% and c by 0.44%.", "The r²SCAN+rVV10 gap changes by +51 meV when squeezed and by −50 meV when stretched, so dE/d ln V is −2.53 eV and dE/dP is 43.0 meV per GPa.", "The gap stays direct, so the least direct gap has nearly the same slope."]}, "run_times": {"this_property": ["r²SCAN+rVV10 relaxation in a fixed cell, 7 runs (24 atoms, 72 k-points): from 27 s (1 step) to 1.8 min (4 steps) on 16 vCPUs, summing to 6.3 min.", "r²SCAN+rVV10 single point with band energies, 3 runs (24 atoms, 25 k-points, bands at 35 k-points): 29 to 34 s each on 16 vCPUs (AMD EPYC), summing to 93 s.", "Together these used 2.1 vCPU-hours."]}}